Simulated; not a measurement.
{"formula": "Cs2TlAgBr6", "space_group": "Fm-3m", "property": "relaxed structure and ground state", "method": {"name": "RPBE", "program": "dft", "in_general": "The crystal is relaxed with density functional theory in a plane-wave PAW code, using RPBE, a GGA functional, with spin. DFT starts from a learned potential's guess (PET-MAD or PET-OMat) where that lies near the starting structure, and from the starting structure too where the guess goes far. A few collinear magnetic orders are tried wherever a moment survives, and the relaxation keeps the starting symmetry unless such an order lowers it. All this is at 0 K, for perfectly ordered crystals, without zero-point energy, spin–orbit coupling, a Hubbard U or long-range dispersion forces."}, "structure": {"cell": {"a": 11.625}, "sites": [["Cs", "8c", 0.25, 0.25, 0.25], ["Tl", "4a", 0, 0, 0], ["Ag", "4b", 0.5, 0.5, 0.5], ["Br", "24e", 0.2504, 0, 0]], "relaxed_in": "RPBE", "starting_structure": "a calculated one from the Materials Project", "before_relaxation": {"space_group": "Fm-3m", "cell": {"a": 11.148}, "sites": [["Cs", "8c", 0.25, 0.25, 0.25], ["Tl", "4a", 0, 0, 0], ["Ag", "4b", 0.5, 0.5, 0.5], ["Br", "24e", 0.2515, 0, 0]]}}, "values": {"volume_Å3_per_atom": 39.28, "density_g_per_cm3": 4.47, "formation_energy_eV_per_atom": -1.015, "band_gap_eV": 0.0, "magnetic_order": "none"}, "notes_on_the_results": {"notes": ["Relaxed Cs₂TlAgBr₆: space group Fm-3m, 10 atoms in the primitive cell, 39.28 Å³ per atom, 4.47 g/cm³", "Neighbours: Cs has 12 Br at 4.11 Å [CsBr₁₂ cuboctahedron]. Tl has 6 Br at 2.91 Å [TlBr₆ octahedron]. Ag has 6 Br at 2.90 Å [AgBr₆ octahedron]. Br has 1 Ag at 2.90 Å, 1 Tl at 2.91 Å (Ag–Br–Tl 180°) and 4 Cs at 4.11 Å.", "Formation energy: −1.015 eV per atom, from bcc Cs (space group Im-3m), hcp Tl (space group P6_3/mmc), fcc Ag (space group Fm-3m) and solid Br₂ (space group Cmce).", "Magnetism: no moments. No lower state came from starting with parallel spins.", "Band gap (RPBE): none, as the valence and conduction bands overlap, by at least 0.14 eV. The density of states at the Fermi level, averaged over about 0.1 eV, is 0.20 per eV per atom."]}, "run_times": {"this_calculation": ["RPBE single point, 4 runs (10 atoms): from 4 s (4×4×4 k-mesh, light settings) to 6 s (4×4×4 k-mesh, spin-polarised, light settings) on 4 vCPUs (AMD EPYC), summing to 20 s.", "RPBE relaxation, 3 runs (10 atoms): from 7 s (5×5×5 k-mesh, 2 steps) to 10 s (6×6×6 k-mesh, 4 steps) on 4 vCPUs (AMD EPYC), summing to 25 s.", "RPBE single point with band energies, 4 runs (10 atoms, 5×5×5 k-mesh): from 5 s (bands at 6 k-points) to 12 s (bands at 84 k-points) on 4 vCPUs (AMD EPYC), summing to 31 s.", "Together these used 5.1 vCPU-minutes."]}}